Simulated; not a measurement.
{"formula": "Mn(NH3)2F2", "space_group": "C2/m", "property": "orbital make-up of the electronic states", "method": {"name": "r²SCAN+U+rVV10 (U = 1.7 eV on Mn), with Löwdin's projections of the states", "program": "our DFT code", "known_error": "In our tests on eleven compounds of Cr to Ni, VASP's U, which acts on other orbitals than our DFT code's, gave the d states 1 to 9 points more of the valence edge, in one made the lowest empty state another band's, and moved the d states' centre up by up to 0.4 eV and the anion's p down by up to 0.6 in the five where those were compared, while another choice of orbitals often changes a share by 10 to 60% of itself."}, "notes": ["Our DFT code projects the states on free atoms' orbitals, made orthogonal by Löwdin's method, and our own script averages over energy, so counts and shares are approximate.", "A shell's centre is the mean energy of the middle 80% of its filled states, over all its element's atoms, and its marks are the means around their 10% and 90% points. Its count includes its share of the bonds, so a formally empty shell has one too.", "What a shell has below the lowest energy that is counted, as in the 2s bands of N, O and F, is left out, so its count can be short.", "Energies are from the valence-band top, and states are counted down to −12 eV. A shell may have gaps between its marks, so its centre is a mean and needn't be a level. Weight in a distant band can pull a mark far out, and the centre too.", "The U lowers the filled states of the shell that it acts on and raises the empty ones, so these figures depend on its size.", "The shares of the highest filled and the lowest empty state are means over any states that are degenerate with them. Those within 0.3 eV can differ, since a flatter band nearby can outweigh that state.", "The remaining notes are on the crystal's structure and ground state.", "In our tests on oxides of divalent Mn or Ni, the gap in r²SCAN with a U was mostly too narrow, by up to 1.8 eV.", "r²SCAN+U+rVV10 can choose the wrong magnetic order, or give one to a crystal that really has none."], "caution": "Some of these results are doubtful; see the notes after them.", "values": {"filled_shells": {"Mn 3d": {"electrons_per_atom": 5.2, "centre_eV": -2.46, "lower_mark_eV": -5.1, "upper_mark_eV": -0.5}, "N 2p": {"electrons_per_atom": 4.4, "centre_eV": -6.14, "lower_mark_eV": -8.2, "upper_mark_eV": -3.1}, "H 1s": {"electrons_per_atom": 0.4, "centre_eV": -7.7, "lower_mark_eV": -8.4, "upper_mark_eV": -6.4}, "F 2p": {"electrons_per_atom": 5.7, "centre_eV": -4.54, "lower_mark_eV": -5.8, "upper_mark_eV": -3.1}}, "shares_within_0.3_eV_of_the_valence_band_top_percent": {"Mn 3d": 55, "N 2p": 26, "F 2p": 12, "the rest": 6}, "shares_within_0.3_eV_of_the_conduction_band_bottom_percent": {"H 1s": 31, "Mn 3d": 3, "N 2p": 1, "F 2p": 1, "the rest": 64}, "shares_of_the_highest_filled_state_percent": {"Mn 3d": 54, "N 2p": 28, "F 2p": 12, "the rest": 6}, "shares_of_the_lowest_empty_state_percent": {"H 1s": 31, "Mn 3d": 3, "the rest": 66}}, "structure": {"cell": {"a": 7.787, "b": 7.002, "c": 3.332, "beta": 99.67}, "sites": [["Mn", "2a", 0, 0, 0], ["N", "4i", 0.289, 0, 0.0699], ["H", "4i", 0.316, 0, 0.7826], ["H", "8j", 0.1479, 0.3831, 0.7912], ["F", "4h", 0, 0.1979, 0.5]], "relaxed_in": "r²SCAN+U+rVV10 (U = 1.7 eV on Mn)", "starting_structure": "a guess, made by putting other elements into another crystal's structure, and relaxing or resizing it with learned potentials"}, "ground_state": {"method": "r²SCAN+U+rVV10", "program": "our DFT code", "energy_above_hull_meV_per_atom": 0, "magnetic_order": "antiferromagnetic"}, "notes_on_the_results": {"notes": ["The rest of the states lies in shells that aren't named, such as most elements' outer s, or in no orbital, as between the atoms. At the conduction-band bottom it is so large that the named shells are a poor description. Most metals' empty p shells aren't projected on, so their neighbours' counts and shares take in part of that weight."]}, "run_times": {"this_property": ["Our DFT code, r²SCAN+U+rVV10 single point with density of states (22 atoms, 128 k-points, 1,088-point k-mesh for the density of states, spin-polarised): 49 s on 16 vCPUs (Intel Xeon)."]}}